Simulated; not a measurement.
{"formula": "Ca10AlTi8NbSi10O50", "space_group": "P-1", "property": "electric field gradients and quadrupole couplings", "method": {"name": "r²SCAN", "program": "dft", "known_error": "In our tests on 74 crystals, 83 quadrupole couplings of various elements lay typically 10% from the measured ones, and within 25% four times in five, though small ones can be far off."}, "notes": ["The gradients are for atoms at rest. Vzz is the tensor's principal value of largest size. A coupling is the size of eQVzz/h, for the isotope's tabulated quadrupole moment Q (Stone, IAEA, INDC(NDS)-0833, 2021). A site's number counts its element's sites in the structure's order.", "The remaining notes are on the crystal's structure and ground state.", "In a wide-gap oxide of Ti, V, Nb, Ta, Mo or W, the gap in r²SCAN is typically 0 to 15% below the measured edge of absorption, by our tests."], "caution": "Some of these results are doubtful; see the notes after them.", "structure": {"cell": {"a": 6.573, "b": 7.038, "c": 21.963, "alpha": 86.77, "beta": 81.62, "gamma": 66.2}, "sites": [["Ca", "2i", 0.0651, 0.2335, 0.8684], ["Ca", "2i", 0.1379, 0.7538, 0.732], ["Ca", "2i", 0.2657, 0.2498, 0.4681], ["Ca", "2i", 0.3326, 0.7467, 0.3317], ["Ca", "2i", 0.4754, 0.2343, 0.068], ["Al", "1a", 0, 0, 0], ["Ti", "2i", 0.2009, 0.0013, 0.6], ["Ti", "2i", 0.2008, 0.5014, 0.6002], ["Ti", "2i", 0.3975, -0.0039, 0.2004], ["Ti", "2i", 0.3975, 0.4965, 0.1991], ["Nb", "1c", 0, 0.5, 0], ["Si", "2i", 0.0668, 0.7552, 0.8727], ["Si", "2i", 0.1382, 0.2514, 0.7278], ["Si", "2i", 0.2636, 0.7497, 0.4724], ["Si", "2i", 0.3341, 0.2486, 0.3275], ["Si", "2i", 0.454, 0.7547, 0.072], ["O", "2i", 0.0139, 0.2451, 0.9728], ["O", "2i", 0.0553, 0.383, 0.0862], ["O", "2i", 0.0572, 0.1191, 0.6849], ["O", "2i", 0.0697, 0.5917, 0.2249], ["O", "2i", 0.0958, 0.0831, 0.1735], ["O", "2i", 0.1009, 0.9094, 0.4259], ["O", "2i", 0.1263, 0.409, 0.3742], ["O", "2i", 0.1433, 0.8842, 0.9171], ["O", "2i", 0.1414, 0.6171, 0.515], ["O", "2i", 0.1877, 0.751, 0.6282], ["O", "2i", 0.2153, 0.2505, 0.572], ["O", "2i", 0.2594, 0.3853, 0.6854], ["O", "2i", 0.2527, 0.1157, 0.2849], ["O", "2i", 0.275, 0.5966, 0.8259], ["O", "2i", 0.2932, 0.9134, 0.0261], ["O", "2i", 0.3016, 0.088, 0.7736], ["O", "2i", 0.3338, 0.4061, 0.9746], ["O", "2i", 0.3402, 0.6154, 0.1147], ["O", "2i", 0.344, 0.8832, 0.515], ["O", "2i", 0.3868, 0.7469, 0.2279], ["O", "2i", 0.4089, 0.2479, 0.1717], ["O", "2i", 0.4552, 0.3819, 0.2848], ["O", "2i", 0.4576, 0.1185, 0.8851], ["O", "2i", 0.4716, 0.5891, 0.4258], ["O", "2i", 0.4972, 0.0887, 0.3738]], "relaxed_in": "r²SCAN", "starting_structure": "a calculated one from the Materials Project"}, "values": {"sites": {"Ca1": {"Vzz_1e21_V_per_m2": 5.22, "asymmetry": 0.57, "isotope": "43Ca", "quadrupole_coupling_size_MHz": 5.15, "highest_NQR_line_MHz": 1.07}, "Ca2": {"Vzz_1e21_V_per_m2": 5.28, "asymmetry": 0.55, "isotope": "43Ca", "quadrupole_coupling_size_MHz": 5.21, "highest_NQR_line_MHz": 1.08}, "Ca3": {"Vzz_1e21_V_per_m2": 5.28, "asymmetry": 0.54, "isotope": "43Ca", "quadrupole_coupling_size_MHz": 5.21, "highest_NQR_line_MHz": 1.08}, "Ca4": {"Vzz_1e21_V_per_m2": 5.28, "asymmetry": 0.55, "isotope": "43Ca", "quadrupole_coupling_size_MHz": 5.21, "highest_NQR_line_MHz": 1.08}, "Ca5": {"Vzz_1e21_V_per_m2": 5.23, "asymmetry": 0.61, "isotope": "43Ca", "quadrupole_coupling_size_MHz": 5.16, "highest_NQR_line_MHz": 1.06}, "Al": {"Vzz_1e21_V_per_m2": -2.65, "asymmetry": 0.42, "Vzz_axis": "towards a neighbouring O", "isotope": "27Al", "quadrupole_coupling_size_MHz": 9.4, "highest_NQR_line_MHz": 2.73}, "Ti1": {"Vzz_1e21_V_per_m2": -8.9, "asymmetry": 0.32, "isotope": "49Ti", "quadrupole_coupling_size_MHz": 53.1, "highest_NQR_line_MHz": 11.3}, "Ti2": {"Vzz_1e21_V_per_m2": -8.96, "asymmetry": 0.35, "isotope": "49Ti", "quadrupole_coupling_size_MHz": 53.5, "highest_NQR_line_MHz": 11.3}, "Ti3": {"Vzz_1e21_V_per_m2": -9.14, "asymmetry": 0.29, "isotope": "49Ti", "quadrupole_coupling_size_MHz": 54.6, "highest_NQR_line_MHz": 11.6}, "Ti4": {"Vzz_1e21_V_per_m2": -8.68, "asymmetry": 0.36, "isotope": "49Ti", "quadrupole_coupling_size_MHz": 51.8, "highest_NQR_line_MHz": 11.0}, "Nb": {"Vzz_1e21_V_per_m2": -23.8, "asymmetry": 0.22, "isotope": "93Nb", "quadrupole_coupling_size_MHz": 184, "highest_NQR_line_MHz": 30.6}, "Si1": {"Vzz_1e21_V_per_m2": -1.34, "asymmetry": 0.37}, "Si2": {"Vzz_1e21_V_per_m2": 0.73, "asymmetry": 0.99}, "Si3": {"Vzz_1e21_V_per_m2": 0.72, "asymmetry": 0.97}, "Si4": {"Vzz_1e21_V_per_m2": 0.72, "asymmetry": 0.96}, "Si5": {"Vzz_1e21_V_per_m2": -1.48, "asymmetry": 0.76}, "O1": {"Vzz_1e21_V_per_m2": 2.31, "asymmetry": 0.4, "isotope": "17O", "quadrupole_coupling_size_MHz": 1.43, "highest_NQR_line_MHz": 0.416}, "O2": {"Vzz_1e21_V_per_m2": 4.97, "asymmetry": 0.34, "isotope": "17O", "quadrupole_coupling_size_MHz": 3.08, "highest_NQR_line_MHz": 0.904}, "O3": {"Vzz_1e21_V_per_m2": 4.96, "asymmetry": 0.2, "isotope": "17O", "quadrupole_coupling_size_MHz": 3.07, "highest_NQR_line_MHz": 0.915}, "O4": {"Vzz_1e21_V_per_m2": 5.08, "asymmetry": 0.31, "isotope": "17O", "quadrupole_coupling_size_MHz": 3.14, "highest_NQR_line_MHz": 0.926}, "O5": {"Vzz_1e21_V_per_m2": 4.9, "asymmetry": 0.23, "isotope": "17O", "quadrupole_coupling_size_MHz": 3.03, "highest_NQR_line_MHz": 0.9}, "O6": {"Vzz_1e21_V_per_m2": 5.03, "asymmetry": 0.28, "isotope": "17O", "quadrupole_coupling_size_MHz": 3.11, "highest_NQR_line_MHz": 0.92}, "O7": {"Vzz_1e21_V_per_m2": 5.01, "asymmetry": 0.28, "isotope": "17O", "quadrupole_coupling_size_MHz": 3.1, "highest_NQR_line_MHz": 0.917}, "O8": {"Vzz_1e21_V_per_m2": 5.28, "asymmetry": 0.16, "isotope": "17O", "quadrupole_coupling_size_MHz": 3.27, "highest_NQR_line_MHz": 0.974}, "O9": {"Vzz_1e21_V_per_m2": 5.0, "asymmetry": 0.19, "isotope": "17O", "quadrupole_coupling_size_MHz": 3.09, "highest_NQR_line_MHz": 0.921}, "O10": {"Vzz_1e21_V_per_m2": -0.81, "asymmetry": 0.24, "isotope": "17O", "quadrupole_coupling_size_MHz": 0.499, "highest_NQR_line_MHz": 0.148}, "O11": {"Vzz_1e21_V_per_m2": -0.81, "asymmetry": 0.24, "isotope": "17O", "quadrupole_coupling_size_MHz": 0.499, "highest_NQR_line_MHz": 0.148}, "O12": {"Vzz_1e21_V_per_m2": 5.03, "asymmetry": 0.18, "isotope": "17O", "quadrupole_coupling_size_MHz": 3.12, "highest_NQR_line_MHz": 0.929}, "O13": {"Vzz_1e21_V_per_m2": 4.99, "asymmetry": 0.19, "isotope": "17O", "quadrupole_coupling_size_MHz": 3.09, "highest_NQR_line_MHz": 0.919}, "O14": {"Vzz_1e21_V_per_m2": 5.15, "asymmetry": 0.33, "isotope": "17O", "quadrupole_coupling_size_MHz": 3.19, "highest_NQR_line_MHz": 0.938}, "O15": {"Vzz_1e21_V_per_m2": 5.73, "asymmetry": 0.21, "isotope": "17O", "quadrupole_coupling_size_MHz": 3.55, "highest_NQR_line_MHz": 1.05}, "O16": {"Vzz_1e21_V_per_m2": 4.99, "asymmetry": 0.27, "isotope": "17O", "quadrupole_coupling_size_MHz": 3.09, "highest_NQR_line_MHz": 0.914}, "O17": {"Vzz_1e21_V_per_m2": 5.04, "asymmetry": 0.57, "isotope": "17O", "quadrupole_coupling_size_MHz": 3.12, "highest_NQR_line_MHz": 0.886}, "O18": {"Vzz_1e21_V_per_m2": 5.06, "asymmetry": 0.13, "isotope": "17O", "quadrupole_coupling_size_MHz": 3.13, "highest_NQR_line_MHz": 0.937}, "O19": {"Vzz_1e21_V_per_m2": 4.99, "asymmetry": 0.19, "isotope": "17O", "quadrupole_coupling_size_MHz": 3.09, "highest_NQR_line_MHz": 0.921}, "O20": {"Vzz_1e21_V_per_m2": -0.78, "asymmetry": 0.34, "isotope": "17O", "quadrupole_coupling_size_MHz": 0.481, "highest_NQR_line_MHz": 0.141}, "O21": {"Vzz_1e21_V_per_m2": -0.79, "asymmetry": 0.26, "isotope": "17O", "quadrupole_coupling_size_MHz": 0.488, "highest_NQR_line_MHz": 0.144}, "O22": {"Vzz_1e21_V_per_m2": 5.0, "asymmetry": 0.19, "isotope": "17O", "quadrupole_coupling_size_MHz": 3.1, "highest_NQR_line_MHz": 0.922}, "O23": {"Vzz_1e21_V_per_m2": 4.96, "asymmetry": 0.27, "isotope": "17O", "quadrupole_coupling_size_MHz": 3.07, "highest_NQR_line_MHz": 0.908}, "O24": {"Vzz_1e21_V_per_m2": 5.04, "asymmetry": 0.29, "isotope": "17O", "quadrupole_coupling_size_MHz": 3.12, "highest_NQR_line_MHz": 0.922}, "O25": {"Vzz_1e21_V_per_m2": 5.06, "asymmetry": 0.3, "isotope": "17O", "quadrupole_coupling_size_MHz": 3.13, "highest_NQR_line_MHz": 0.924}}}, "ground_state": {"method": "r²SCAN", "program": "dft", "energy_above_hull_meV_per_atom": 2, "magnetic_order": "none"}, "notes_on_the_results": {"notes": ["By Löwdin's projections, Al's p orbital along the axis of Vzz holds 0.45 electrons, and the two across it 0.42 each on average. These counts move charge from anions to cations, so they compare only between sites with like neighbours, and to about 0.03 electron. In our tests an imbalance of under 0.2 electron followed the gradient poorly.", "Where the asymmetry is near 1, Vzz's sign and axis say little."]}, "run_times": {"this_property": ["r²SCAN single point with electric field gradients (80 atoms, 50 k-points): 87 s on 16 vCPUs (Intel Xeon).", "r²SCAN single point (80 atoms, 50 k-points): 1.9 min on 16 vCPUs (Intel Xeon).", "Together these used 53 vCPU-minutes."]}}